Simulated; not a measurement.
{"material": "amorphous SiO₂/largely crystalline HfO₂ with an oxide layer of Ce", "family": "dipole layers between amorphous silica and largely crystalline hafnia", "design": {"dopant": "Ce", "codopant": null, "share": 50}, "added_cations_1e14_per_cm2": {"Ce": 7.26}, "method": "Learned potentials made this structure. NEP89 quenched the two films, and PET-MAD relaxed them, and then, with every mass set to 25 u, melted the middle of the stack at 5000 K, held it at 3200 K for 4.5 ps, cooled it to 1400 K in 9 ps and then to 100 K, and relaxed it. r²SCAN at 500 eV (PAW, Γ point, dipole correction) then relaxed it for up to 12 steps, towards 0.12 eV/Å. Atoms tagged 0 stayed where the potentials put them, and those tagged 2 moved as one body. The undoped stacks' and crystalline oxides' values were calculated beforehand in the DFT code, with the same PAW files. A threshold shift is the vacuum step of a blank, which is the same stack with a layer of HfO₂, less this stack's.", "check_against_measurements": "This method missed its check: for six elements, differences between mean shifts were 0.32 V off, where 0.25 was allowed and predicting no change gives 0.44. That supports a large change's direction, and not its size. The other quantities are unchecked. No measured shift was compared for Ce.", "limits": "There is no silicon channel, gate metal or fixed charge, and the layer was put at the interface by hand. The potentials have no explicit long-range electrostatics. PET-MAD's energies favour large dipoles more than r²SCAN's do, so it probably exaggerates differences between layers. The slab's free faces can set its gap. The melt's height is fixed by an assumed volume for each oxide, which the added thickness mostly repeats.", "note": "This is one small glass. Its step scatters from glass to glass by 0.6 to 1.2 V, depending on the layer, so only the mean of many is a prediction. A state's shares are as the DFT code divides it among the atoms, and another division would give other shares.", "zero_of_the_shifts": "The blank only adds HfO₂ to HfO₂, which should shift nothing, yet its vacuum step lies 0.26 ± 0.05 V from that of the stack with no layer, for an unknown cause. So the zero of these shifts is unsure by about that much, and those from the blank were mostly more negative than the measured ones.", "threshold_shift_of_all_cells_V": {"mean": -0.481, "standard_error": 0.057, "cells": 124, "mean_from_the_stack_with_no_layer": -0.22}, "r2SCAN": {"vacuum_step_hafnia_less_silica_eV": -0.646, "slab_gap_eV": 1.035, "highest_filled_state_shares": {"O": 0.92, "Si": 0.0, "Hf": 0.05, "Ce": 0.02}, "lowest_empty_state_shares": {"O": 0.03, "Si": 0.0, "Hf": 0.0, "Ce": 0.96}, "threshold_shift_V": -1.282, "largest_force_left_eV_per_angstrom": 0.301, "dopants": {"Ce": {"effective_coordination_number": 5.01, "oxygen_bond_angstrom": 2.229, "share_of_its_oxygens_on_Si": 0.39, "share_of_its_oxygens_on_Hf": 0.61}}, "Si_O_Si_bridges": 41, "oxygens_on_one_Si": 14, "O_O_bonds": 0}, "structure_from_the_learned_potentials": {"cell_angstrom": [10.5, 10.5, 29.0], "elements": "O O O O Si O O Si Si Si O O Si O O O O Si Si O O O O O Si Si O Si O O O O O Si Si Si O Si Si Si Si O O O O O O Si O O O O O O O O O O Si Si Si O O Si O O Si O O O Si O O O O O Hf O O Hf O O O O Hf O O O O O O O Hf O Hf O Hf O O Hf O O Hf Hf Hf Hf O Hf Hf O O Hf O O Hf O O O O O O Hf Hf O Hf O O O O O Hf Hf Hf O O Hf O Hf O O Hf O O O Ce O O O Ce Ce Ce O O Ce O O Ce O O O O O O O Ce O O Ce", "tags": "101101000001100010010001011001010111111110001101100101011110111010010001211112222122122111112211122211121112211212122121211121121212222212211222111111111111111111111111", "positions_angstrom": [[2.543, 6.096, 10.163], [8.428, 9.501, 7.148], [1.234, 2.21, 9.309], [3.142, 8.726, 13.293], [6.46, 1.243, 5.671], [7.654, 3.927, 10.1], [7.334, 5.438, 5.388], [0.918, 10.482, 6.186], [5.293, 10.36, 7.916], [8.407, 6.592, 5.847], [3.147, 2.494, 5.754], [6.139, 4.975, 12.246], [7.996, 8.243, 10.924], [2.041, 4.934, 5.725], [6.105, 4.55, 7.638], [6.341, 0.931, 7.264], [5.346, 10.408, 9.517], [0.314, 2.493, 7.998], [7.405, 8.448, 7.843], [3.076, 1.489, 10.916], [0.814, 1.424, 6.908], [8.409, 8.034, 5.016], [5.873, 8.886, 7.455], [4.847, 5.649, 9.34], [0.693, 5.272, 6.592], [6.376, 0.289, 10.731], [7.557, 1.171, 10.063], [3.574, 0.929, 5.8], [9.287, 2.164, 8.391], [4.928, 2.976, 9.769], [3.861, 0.274, 7.275], [5.545, 1.309, 11.698], [2.281, 0.068, 5.288], [1.834, 8.834, 8.635], [3.165, 5.791, 14.924], [9.424, 3.16, 12.562], [4.248, 5.23, 15.974], [1.04, 6.26, 9.452], [8.488, 2.485, 9.845], [3.146, 8.548, 14.905], [4.38, 2.352, 11.201], [7.872, 6.982, 7.339], [10.147, 10.115, 5.237], [5.003, 0.852, 5.001], [6.887, 9.403, 11.505], [0.846, 7.916, 9.618], [0.218, 3.897, 7.257], [7.486, 5.019, 11.375], [3.89, 3.406, 12.306], [9.927, 5.966, 5.821], [1.153, 6.205, 7.82], [3.23, 7.942, 8.526], [7.592, 0.254, 5.011], [1.175, 1.533, 15.636], [3.555, 4.084, 7.765], [9.379, 8.347, 11.691], [6.135, 1.48, 14.597], [2.358, 7.134, 15.323], [1.721, 0.978, 10.273], [6.264, 4.364, 6.006], [3.899, 6.909, 9.67], [2.197, 10.134, 9.487], [0.263, 5.199, 10.308], [4.898, 4.13, 8.679], [9.526, 2.503, 11.082], [6.743, 2.852, 5.557], [3.355, 4.049, 6.139], [7.483, 6.665, 11.015], [0.94, 9.397, 7.39], [4.732, 4.597, 5.451], [8.635, 9.6, 5.538], [7.828, 8.588, 9.37], [4.404, 9.606, 22.183], [2.572, 2.236, 18.271], [7.272, 7.328, 13.828], [2.761, 6.311, 18.137], [2.756, 0.898, 16.808], [7.173, 0.86, 23.943], [1.875, 9.604, 21.977], [0.633, 2.606, 23.565], [7.172, 7.862, 23.955], [0.967, 6.662, 12.708], [7.172, 4.355, 23.949], [4.729, 4.36, 23.992], [7.098, 9.686, 19.925], [4.729, 7.854, 23.994], [4.408, 2.608, 22.178], [7.967, 2.269, 18.096], [5.902, 0.663, 19.638], [3.94, 2.34, 16.112], [0.827, 10.472, 17.758], [5.981, 8.164, 19.296], [5.878, 2.607, 23.572], [9.651, 9.606, 22.186], [6.854, 2.423, 19.772], [3.341, 9.776, 18.125], [0.145, 9.971, 15.845], [4.73, 0.859, 23.994], [7.124, 6.115, 21.994], [5.876, 9.606, 23.575], [10.35, 2.811, 19.108], [2.562, 4.367, 20.154], [2.004, 9.749, 19.718], [0.627, 6.107, 23.568], [9.521, 7.763, 18.469], [9.564, 0.919, 18.589], [3.093, 7.922, 20.3], [3.289, 7.856, 22.463], [5.872, 6.107, 23.575], [0.669, 8.198, 19.541], [2.236, 4.536, 14.476], [8.536, 7.858, 22.476], [3.877, 5.995, 13.462], [7.122, 9.608, 21.99], [6.965, 6.205, 19.736], [4.406, 6.108, 22.175], [9.985, 4.36, 23.996], [9.36, 3.252, 16.075], [1.926, 7.86, 23.941], [0.504, 0.634, 20.098], [9.652, 6.11, 22.182], [1.624, 2.382, 19.986], [1.762, 6.348, 19.834], [3.019, 0.89, 20.444], [3.292, 4.358, 22.46], [10.054, 5.442, 15.029], [5.233, 3.28, 19.077], [1.879, 2.609, 21.977], [1.061, 4.245, 17.077], [1.926, 4.353, 23.934], [7.866, 2.012, 15.453], [3.294, 0.857, 22.46], [8.54, 4.359, 22.475], [9.986, 0.858, 23.994], [9.655, 2.61, 22.182], [0.631, 9.604, 23.567], [8.379, 0.919, 20.366], [8.543, 0.858, 22.472], [1.926, 0.854, 23.931], [7.875, 4.378, 20.138], [0.695, 3.475, 15.336], [1.876, 6.113, 21.981], [9.983, 7.855, 23.999], [7.128, 2.612, 21.988], [5.137, 3.27, 14.484], [2.281, 9.749, 15.571], [4.571, 8.378, 15.659], [9.946, 8.176, 16.515], [4.367, 7.762, 17.915], [1.073, 8.862, 12.133], [5.535, 7.227, 12.768], [8.319, 7.749, 20.345], [0.44, 3.419, 13.089], [1.872, 4.875, 12.17], [10.459, 5.894, 19.078], [0.76, 0.378, 11.416], [9.43, 7.04, 14.229], [6.752, 3.726, 15.59], [4.553, 7.72, 10.87], [8.739, 4.66, 12.378], [8.67, 2.237, 13.632], [8.095, 6.322, 18.079], [9.035, 0.534, 16.305], [5.292, 5.847, 18.689], [3.795, 4.159, 17.961], [8.577, 9.597, 18.54], [0.046, 9.11, 14.001], [9.431, 4.357, 17.927]]}, "structure_after_r2SCAN": {"cell_angstrom": [10.5, 10.5, 29.0], "elements": "O O O O Si O O Si Si Si O O Si O O O O Si Si O O O O O Si Si O Si O O O O O Si Si Si O Si Si Si Si O O O O O O Si O O O O O O O O O O Si Si Si O O Si O O Si O O O Si O O O O O Hf O O Hf O O O O Hf O O O O O O O Hf O Hf O Hf O O Hf O O Hf Hf Hf Hf O Hf Hf O O Hf O O Hf O O O O O O Hf Hf O Hf O O O O O Hf Hf Hf O O Hf O Hf O O Hf O O O Ce O O O Ce Ce Ce O O Ce O O Ce O O O O O O O Ce O O Ce", "tags": "101101000001100010010001011001010111111110001101100101011110111010010001211112222122122111112211122211121112211212122121211121121212222212211222111111111111111111111111", "positions_angstrom": [[2.519, 6.195, 10.194], [8.428, 9.501, 7.148], [1.263, 2.271, 9.292], [2.787, 8.964, 12.902], [6.46, 1.243, 5.671], [7.594, 3.938, 10.147], [7.334, 5.438, 5.388], [0.918, 10.482, 6.186], [5.293, 10.36, 7.916], [8.407, 6.592, 5.847], [3.147, 2.494, 5.754], [6.146, 4.958, 12.384], [7.863, 8.23, 10.915], [2.041, 4.934, 5.725], [6.105, 4.55, 7.638], [6.341, 0.931, 7.264], [5.328, 10.434, 9.514], [0.314, 2.493, 7.998], [7.405, 8.448, 7.843], [3.077, 1.489, 10.91], [0.814, 1.424, 6.908], [8.409, 8.034, 5.016], [5.873, 8.886, 7.455], [4.802, 5.646, 9.35], [0.693, 5.272, 6.592], [6.348, 0.327, 10.729], [7.554, 1.178, 10.065], [3.574, 0.929, 5.8], [9.287, 2.164, 8.391], [4.918, 2.98, 9.769], [3.861, 0.274, 7.275], [5.53, 1.343, 11.704], [2.281, 0.068, 5.288], [1.824, 8.861, 8.64], [3.072, 6.027, 14.687], [9.37, 3.214, 12.568], [4.209, 5.558, 15.718], [1.041, 6.296, 9.43], [8.467, 2.51, 9.852], [3.016, 8.762, 14.484], [4.36, 2.375, 11.204], [7.872, 6.982, 7.339], [10.147, 10.115, 5.237], [5.003, 0.852, 5.001], [6.824, 9.431, 11.514], [0.786, 7.935, 9.564], [0.218, 3.897, 7.257], [7.435, 5.041, 11.43], [3.859, 3.459, 12.272], [9.927, 5.966, 5.821], [1.153, 6.205, 7.82], [3.227, 7.993, 8.571], [7.592, 0.254, 5.011], [1.106, 1.619, 15.5], [3.555, 4.084, 7.765], [9.259, 8.351, 11.64], [5.98, 1.738, 14.604], [2.28, 7.387, 15.088], [1.697, 1.048, 10.283], [6.264, 4.364, 6.006], [3.919, 6.947, 9.713], [2.09, 10.145, 9.549], [0.263, 5.218, 10.265], [4.898, 4.13, 8.679], [9.506, 2.566, 11.085], [6.743, 2.852, 5.557], [3.355, 4.049, 6.139], [7.386, 6.66, 11.014], [0.94, 9.397, 7.39], [4.732, 4.597, 5.451], [8.635, 9.6, 5.538], [7.779, 8.602, 9.37], [4.011, 9.8, 21.892], [2.357, 2.278, 18.066], [7.348, 7.406, 13.798], [2.446, 6.596, 17.862], [2.753, 1.092, 16.59], [6.78, 1.054, 23.652], [1.482, 9.798, 21.686], [0.24, 2.8, 23.274], [6.779, 8.056, 23.664], [0.794, 6.676, 12.689], [6.779, 4.549, 23.658], [4.336, 4.554, 23.7], [6.768, 9.882, 19.634], [4.336, 8.048, 23.703], [4.015, 2.802, 21.887], [7.591, 2.371, 17.747], [5.573, 0.841, 19.258], [3.801, 2.648, 15.949], [0.634, 10.474, 17.592], [5.627, 8.35, 19.059], [5.484, 2.801, 23.281], [9.258, 9.8, 21.895], [6.486, 2.592, 19.484], [3.18, 9.911, 17.892], [0.09, 10.135, 15.675], [4.338, 1.053, 23.703], [6.731, 6.309, 21.703], [5.483, 9.8, 23.284], [10.016, 3.033, 18.778], [2.2, 4.562, 19.871], [1.684, 9.922, 19.444], [0.234, 6.301, 23.277], [9.207, 7.947, 18.236], [9.286, 1.087, 18.314], [2.743, 8.1, 20.016], [2.896, 8.05, 22.172], [5.479, 6.301, 23.284], [0.297, 8.348, 19.385], [2.127, 4.756, 14.362], [8.143, 8.052, 22.185], [3.698, 6.18, 13.185], [6.729, 9.802, 21.699], [6.597, 6.406, 19.486], [4.013, 6.302, 21.884], [9.592, 4.554, 23.705], [9.431, 3.146, 16.108], [1.533, 8.054, 23.65], [0.164, 0.847, 19.813], [9.26, 6.304, 21.891], [1.281, 2.594, 19.681], [1.408, 6.536, 19.547], [2.655, 1.054, 20.173], [2.899, 4.552, 22.169], [9.908, 5.456, 15.304], [4.896, 3.533, 18.937], [1.486, 2.803, 21.686], [1.371, 4.352, 16.951], [1.533, 4.547, 23.643], [7.725, 2.143, 15.457], [2.901, 1.051, 22.169], [8.147, 4.553, 22.184], [9.593, 1.052, 23.703], [9.262, 2.804, 21.891], [0.238, 9.798, 23.276], [8.034, 1.112, 20.065], [8.15, 1.052, 22.181], [1.533, 1.048, 23.64], [7.552, 4.572, 19.779], [0.685, 3.603, 15.314], [1.483, 6.307, 21.69], [9.59, 8.049, 23.708], [6.735, 2.806, 21.697], [5.176, 3.621, 14.345], [2.318, 9.927, 15.341], [4.577, 8.475, 14.804], [9.784, 8.304, 16.307], [4.067, 7.912, 17.652], [0.844, 8.968, 11.925], [5.52, 7.417, 12.893], [7.964, 7.935, 20.067], [0.376, 3.458, 13.128], [1.758, 4.941, 12.107], [10.158, 6.054, 18.643], [0.668, 0.55, 11.402], [9.469, 7.089, 14.278], [6.856, 3.991, 15.527], [4.636, 7.746, 10.874], [8.751, 4.739, 12.368], [8.528, 2.338, 13.597], [7.724, 6.549, 17.816], [8.942, 0.607, 16.122], [4.941, 6.065, 18.427], [3.439, 4.34, 17.675], [8.256, 9.775, 18.263], [-0.017, 9.156, 13.894], [8.932, 4.566, 17.641]]}, "run_times": ["melt and quench of 2 cells with the learned potential PET-MAD, 64 runs (168 atoms): 2,114 to 5,692 s each on 4 vCPUs (AMD EPYC, Intel Xeon).", "r²SCAN relaxation, 128 runs (168 atoms): 595 to 18,327 s each on 16 vCPUs (AMD EPYC, Intel Xeon).", "HSE06 single point, 4 runs (168 atoms): 548 to 1,435 s each on 16 vCPUs (AMD EPYC, Intel Xeon)."]}